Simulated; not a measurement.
{"material": "amorphous Co₈₃P₁₇", "nominal_atomic_percent": {"Co": 83.0, "P": 17.0}, "how_its_cells_were_made": "The learned potential PET-OMat-S 1.0 cooled 4 melts of about 100 atoms (starting temperature 1600 K) at 17 to 18 K/ps, with its pressure corrected to DFT's, to 45% of their starting temperature, and then to 300 K in a few ps. VASP, in r²SCAN at one k-point, with collinear spin from a ferromagnetic start, then relaxed each glass's atoms and volume at 0 K. So fast a quench leaves more disorder than a real glass has, and the composition may really crystallise or unmix.", "cell": "Number 2 of 4. One cell's values scatter about the glass's.", "atoms_in_the_cell": {"Co": 83, "P": 17}, "structure": {"method": "A learned potential's quench, relaxed in r²SCAN by VASP.", "cubic_cell_side_angstrom": 10.28, "positions_angstrom": {"Co": [[3.49, 6.86, 7.81], [2.35, 10.26, 3.46], [6.99, 6.71, 4.67], [1.98, 0.24, 5.92], [2.87, 2.41, 9.39], [9.65, 1.16, 8.1], [10.07, 10.26, 4.06], [7.2, 3.97, 4.63], [2.64, 4.25, 3.52], [0.2, 4.13, 3.21], [3.57, 6.76, 0.18], [10.17, 9.16, 6.43], [5.91, 9.4, 5.5], [2.33, 4.8, 9.91], [8.2, 0.81, 2.44], [8.83, 9.91, 0.18], [1.66, 2.44, 7.06], [2.15, 8.15, 5.25], [5.49, 8.35, 3.17], [3.87, 9.32, 7.01], [1.54, 4.77, 7.68], [9.57, 7.68, 4.66], [1.22, 6.97, 8.79], [2.82, 0.46, 0.92], [7.63, 5.0, 6.73], [1.08, 8.15, 3.14], [6.4, 4.73, 2.39], [4.94, 2.97, 3.51], [8.99, 7.06, 7.39], [10.2, 3.92, 0.83], [1.4, 2.07, 4.41], [7.68, 9.19, 3.89], [2.03, 3.06, 1.32], [2.84, 8.81, 9.5], [4.93, 5.12, 4.37], [9.87, 6.45, 2.16], [1.01, 4.15, 5.43], [3.29, 3.24, 5.47], [4.86, 0.42, 2.62], [5.86, 5.89, 0.23], [9.28, 5.31, 5.18], [8.39, 9.19, 8.19], [9.22, 8.72, 2.16], [4.46, 2.29, 1.0], [0.31, 9.23, 9.01], [9.12, 2.38, 4.47], [8.16, 0.27, 6.02], [4.32, 0.45, 9.39], [8.23, 5.19, 0.61], [9.66, 5.23, 8.66], [8.37, 3.29, 2.35], [6.72, 1.47, 4.35], [0.68, 0.99, 0.05], [2.0, 0.5, 8.38], [6.16, 9.95, 8.0], [8.21, 3.4, 8.8], [0.56, 3.0, 9.1], [8.81, 2.04, 0.34], [6.63, 3.41, 0.31], [5.51, 3.32, 6.15], [3.36, 6.75, 3.54], [3.09, 8.5, 1.92], [9.73, 3.55, 6.94], [6.47, 0.77, 0.45], [6.31, 7.3, 7.37], [9.15, 7.44, 10.08], [0.78, 6.56, 6.45], [4.04, 4.66, 1.66], [1.13, 6.12, 4.14], [6.91, 8.2, 9.84], [4.62, 7.34, 5.52], [4.9, 9.05, 0.69], [4.19, 1.05, 4.9], [3.72, 4.0, 7.75], [2.91, 5.64, 5.72], [1.93, 5.82, 1.84], [1.05, 8.11, 0.77], [0.05, 1.91, 2.32], [7.39, 7.07, 1.95], [5.75, 2.21, 8.56], [3.84, 1.55, 7.21], [7.69, 2.53, 6.6], [6.06, 4.66, 8.39]], "P": [[0.72, 10.06, 1.93], [3.1, 1.98, 2.89], [8.33, 5.41, 3.21], [4.91, 8.26, 8.88], [7.83, 8.35, 6.02], [0.45, 5.93, 0.22], [5.9, 1.12, 6.4], [5.1, 5.49, 6.59], [6.46, 2.21, 2.15], [10.23, 1.23, 6.0], [7.53, 6.2, 8.98], [5.1, 6.52, 2.18], [3.93, 9.15, 4.42], [4.52, 4.08, 9.85], [1.81, 8.59, 7.4], [7.64, 1.07, 8.91], [6.95, 9.26, 1.69]]}}, "density": {"method": "The volume that VASP's r²SCAN gave after the learned potential's quench.", "known_error": "Against 31 measured amorphous metals it was 3% high on average, and its root-mean-square error in a change was 9%.", "g_per_cm3": 8.28}}